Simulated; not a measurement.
{"formula": "Pt3TeS8", "space_group": "R-3m", "property": "lattice thermal conductivity", "of": {"temperature_K": 300}, "method": {"name": "harmonic phonons by finite displacements in r²SCAN+rVV10", "program": "Our DFT code for the forces and phonopy 4.13 for the interpolation, with our own scripts for the force constants and sums", "known_error": "In our tests of r²SCAN, 11 of 136 crystals with a measured structure had an imaginary mode, and in 7 crystals whose lowest mode was at 20i to 73i cm⁻¹, VASP's lay within 9 cm⁻¹ of it."}, "notes": ["Wavevectors q are in the reciprocal axes of the conventional cell.", "The values leave out spin–orbit coupling.", "The remaining notes are on the crystal's structure and ground state.", "Without spin–orbit coupling, a narrow gap in r²SCAN+rVV10 of a compound of Sb, Te, Hg or Tl can be too wide as well as too narrow."], "values": {"conductivity_W_per_m_K": null}, "structure": {"cell": {"a": 7.125, "c": 17.162}, "sites": [["Pt", "9d", 0.5, 0, 0.5], ["Te", "3b", 0, 0, 0.5], ["S", "6c", 0, 0, 0.2389], ["S", "18h", 0.1519, 0.8481, 0.0866]], "relaxed_in": "r²SCAN+rVV10", "starting_structure": "a calculated one from the Alexandria database"}, "ground_state": {"method": "r²SCAN+rVV10", "program": "our DFT code", "energy_above_hull_meV_per_atom": 78, "magnetic_order": "none"}, "notes_on_the_results": {"notes": ["No conductivity was calculated, since the Boltzmann equation needs every phonon to be real.", "There are imaginary modes at 1 of the 4 wavevectors that were calculated. The lowest calculated mode is 16i cm⁻¹ at q = (1/2, 0, 1/2). It has 49% of its kinetic energy on S and 49% on Te. So the crystal would probably distort at 0 K, unless zero-point motion prevents it. Heat can make such a structure stable, which harmonic phonons can't show. The interpolation between the waves goes down to 29i cm⁻¹, which may be its own error.", "The remaining notes are on the crystal's structure and ground state.", "The crystal's relaxation began in space group C2/m with 12 atoms in the primitive cell, and ended within 0.03 Å of the higher symmetry of space group R-3m."]}, "run_times": {"this_property": ["Our DFT code, r²SCAN+rVV10 single point (12 atoms, 6×6×6 k-mesh): 16 s on 4 vCPUs (AMD EPYC).", "Our DFT code, r²SCAN+rVV10 single point, 40 runs: from 11 s (12 atoms, 6×6×6 k-mesh) to 52 s (24 atoms, 108 k-points) on 16 vCPUs, summing to 19 min.", "Our DFT code, r²SCAN DFPT permittivity and Born charges with their ground state (12 atoms, 162 k-points, 9×9×9 k-mesh for the density and further k-points of its own for the field's response): 3.0 min on 16 vCPUs (Intel Xeon).", "phonopy, phonon spectrum and thermal properties from given force constants (12 atoms): 3 s on 4 vCPUs (Intel Xeon).", "phonopy, phonon density of states from given force constants (12 atoms): 2 s on 4 vCPUs (Intel Xeon).", "Together these used 5.8 vCPU-hours."]}}